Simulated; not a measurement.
{"formula": "Fr2TlYbF6", "space_group": "Fm-3m", "property": "electric field gradients and quadrupole couplings", "method": {"name": "r²SCAN", "program": "dft", "known_error": "In our tests on 74 crystals, none a known magnet or with a U, 83 quadrupole couplings lay typically 10% from the measured ones, but small ones can be far off, and in four salts with nearly degenerate d orbitals Fe's Mössbauer splittings were mostly 1.6 to 3 times too large."}, "notes": ["The gradients are for atoms at rest. Vzz is the tensor's principal value of largest size.", "Spin–orbit coupling is left out, which can move the gradients at and beside Tl and Yb. In our tests it moved some heavy elements' by next to nothing, and Bi's in Bi₂Se₃ by over half.", "We haven't compared a gradient at Fr and Tl with measurement, so the known error doesn't cover it.", "The gradients are those of the magnetic state, whose order, uneven filling of the orbitals or slight distortion can give a site a gradient or an asymmetry that the structure's symmetry forbids. Where it makes a site's atoms differ, the largest is given.", "The remaining notes are on the crystal's structure and ground state.", "Nearly all the compounds of Fr from which the hull is built are copies of like elements' compounds, so a missing competing phase is likelier than usual.", "r²SCAN binds trivalent Yb too weakly, by about 0.6 eV for each Yb atom beyond its usual error, and divalent YbCl₂ by 0.4, in our tests against measurement. It also puts Yb's filled 4f levels too high, which narrows the gap of a compound of divalent Yb or closes it.", "Beside the open 4f shell of trivalent Ce, Eu or Yb, the gap in r²SCAN usually opens at the 4f levels, and was 4 to 8 times too narrow in our tests on five oxides.", "With spin–orbit coupling a gap in r²SCAN is usually too narrow, so it needn't be nearer the real one than the gap without.", "r²SCAN can choose the wrong magnetic order, or give one to a crystal that really has none."], "caution": "The crystal's structure or ground state is in some doubt; see the notes after the results.", "structure": {"cell": {"a": 9.637}, "sites": [["Fr", "8c", 0.25, 0.25, 0.25], ["Tl", "4a", 0, 0, 0], ["Yb", "4b", 0.5, 0.5, 0.5], ["F", "24e", 0.2781, 0, 0]], "relaxed_in": "r²SCAN", "starting_structure": "a guess, made by putting other elements into another crystal's structure, with its cell estimated from like compounds, by learned potentials and a fit to DFT's volumes"}, "values": {"sites": {"Fr": {"Vzz_1e21_V_per_m2": 0.43, "asymmetry": 0.0}, "Tl": {"Vzz_1e21_V_per_m2": -0.64, "asymmetry": 0.0}, "Yb": {"Vzz_1e21_V_per_m2": null}, "F": {"Vzz_1e21_V_per_m2": 1.73, "asymmetry": 0.12, "Vzz_axis": "towards a neighbouring Yb"}}}, "ground_state": {"method": "r²SCAN", "program": "dft", "energy_above_hull_meV_per_atom": 0, "magnetic_order": "ferromagnetic", "kind_of_order_is_decided_in_this_method": false}, "notes_on_the_results": {"notes": ["In 10²¹ V/m², Vzz comes out as −0.33 (asymmetry 0.00) at Yb. That isn't given as a value, since the f shell may be partly filled, and this calculation can't be relied on for which of its orbitals are filled.", "Among the atoms of F, Vzz lies along 3 different directions.", "By Löwdin's projections, F's p orbital along the axis of Vzz holds 1.86 electrons, and the two across it 1.91 each on average. These counts move charge from anions to cations, so they compare only between sites with like neighbours, and to about 0.03 electron. In our tests an imbalance of under 0.2 electron followed the gradient poorly.", "The remaining notes are on the crystal's structure and ground state.", "The magnetic order is undecided, since the lowest states are too close to rank with confidence.", "A distortion to a lower symmetry shifts atoms by up to 0.02 Å, which is averaged out in the structure that is given."]}, "run_times": {"this_property": ["r²SCAN single point with electric field gradients (10 atoms, 6×6×6 k-mesh, spin-polarised): 2.1 min on 4 vCPUs (Intel Xeon).", "r²SCAN single point (10 atoms, 6×6×6 k-mesh, spin-polarised): 2.2 min on 4 vCPUs (Intel Xeon).", "Together these used 17 vCPU-minutes."]}}